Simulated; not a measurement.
{"formula": "Sr2ZnCoO2Se2", "space_group": "P3m1", "property": "spontaneous polarisation and its reversal", "method": {"name": "r²SCAN, with a search for a non-polar structure from which the Berry phase could be followed, at 0 K", "program": "The DFT code, with our own scripts for that search", "known_error": "The error of these figures isn't known, since our tests against measurement counted no such run."}, "notes": ["Of four far references that were found, DFT was given only the two that a learned potential, PET-OMat, chose after relaxing each itself. No value here is the potential's.", "References were sought only in the cell of the crystal's magnetic order. An antipolar order that needs a larger cell wasn't tried, and could lie far lower, even below the crystal.", "The search can miss a real ferroelectric, as in our tests it did NaNO₂, which reverses by turning its groups.", "The remaining notes are on the crystal's structure and ground state.", "r²SCAN can choose the wrong magnetic order, or give one to a crystal that really has none.", "r²SCAN puts the magnetic metals Cr, Fe and Co too low in energy beside many of their compounds, so this crystal's energy above the hull may be too high."], "caution": "Some of these results are doubtful; see the notes after them.", "structure": {"cell": {"a": 4.018, "c": 11.644}, "sites": [["Sr", "1a", 0, 0, 0], ["Sr", "1b", "1/3", "2/3", 0.4921], ["Zn", "1c", "2/3", "1/3", 0.7158], ["Co", "1c", "2/3", "1/3", 0.2189], ["O", "1c", "2/3", "1/3", 0.0601], ["O", "1c", "2/3", "1/3", 0.5542], ["Se", "1a", 0, 0, 0.2899], ["Se", "1b", "1/3", "2/3", 0.7971]], "relaxed_in": "r²SCAN", "starting_structure": "a calculated one from the Open Quantum Materials Database"}, "values": {"spontaneous_polarisation_μC_per_cm2": null, "switching_barrier_upper_bound_meV_per_atom": null, "polar_well_depth_upper_bound_meV_per_atom": null, "ideal_switching_field_upper_bound_MV_per_cm": null}, "ground_state": {"method": "r²SCAN", "program": "dft", "energy_above_hull_meV_per_atom": 15, "magnetic_order": "antiferromagnetic"}, "notes_on_the_results": {"notes": ["Those differ slightly, which adds to the error of any difference between the runs, and can by itself fail a check.", "This run failed a check, so its figures are only in these notes, as calculated, and aren't given as values. The non-polar structure that was found is so distant that, without a firm path to it, it says little of the polar well.", "No polarisation or barrier is given. The reference is a non-polar structure halfway to the reversed crystal, but it came out with no gap, or one under 0.15 eV, which in a magnet may be a failing of the calculation. Each atom is taken straight to a nearby place of its kind in the reversed copy, so routes on which a group turns far, and most on which layers slide, aren't tried.", "Relaxed with its symmetry held, the reference has space group P2/m, and came out 467 meV per atom above the crystal.", "With its own axes and origin, it has a = 3.531 Å, b = 3.534 Å, c = 12.436 Å and beta = 91.72°, with Sr at 2m (0.4752, 0, 0.7628), Zn at 1b (0, 0.5, 0), Co at 1f (0, 0.5, 0.5), O at 2n (0.0219, 0.5, 0.2103), Se at 1d (0.5, 0, 0) and Se at 1g (0.5, 0, 0.5).", "Another reference, in space group P2/c, lies 624 meV per atom above the crystal. It gives no polarisation, since it came out with no gap, or one under 0.15 eV, which in a magnet may be a failing of the calculation.", "The reference lies so high that it says little of how firmly the crystal is polar, and no depth is given for the polar well.", "The search found only far references, which take a large shear, or a shift of over 1.2 Å for some atom or 0.56 Å as a root mean square. A real crystal may well not switch by so long a route.", "The remaining notes are on the crystal's structure and ground state.", "A non-collinear magnetic order, of which none was calculated, is likely to be lower.", "In its magnetic order, a distortion shifts atoms by up to 0.01 Å, which is averaged out in the structure that is given.", "Without a U, the gap in r²SCAN of a compound with moments on an open d shell can be several times too narrow."]}, "run_times": {"this_property": ["The learned potential PET-OMat, screening of polarisation-switching paths (32 atoms, 4 paths): 39 s on 4 vCPUs (AMD EPYC).", "r²SCAN relaxation, 3 runs (32 atoms, spin-polarised): from 80 s (18 k-points, 13 steps) to 7.2 min (64 k-points, 7 steps) on 16 vCPUs, summing to 10 min.", "r²SCAN relaxation, with its SCF unconverged, 2 runs (32 atoms, spin-polarised): 3.8 min (64 k-points) and 9.5 min (144 k-points) on 16 vCPUs (AMD EPYC).", "r²SCAN relaxation, 2 runs (32 atoms, spin-polarised): 32 min (64 k-points, 9 steps) and 68 min (144 k-points, 4 steps) on 32 vCPUs (Intel Xeon).", "r²SCAN single point (32 atoms, 144 k-points, spin-polarised): 10 min on 32 vCPUs (AMD EPYC).", "r²SCAN single point (32 atoms, 144 k-points, spin-polarised): 2.6 min on 16 vCPUs (AMD EPYC).", "Together these used 65 vCPU-hours."]}}